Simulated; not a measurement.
{"material": "amorphous P₁O₂.₁₄N₀.₂₄ on 4H-SiC", "family": "amorphous insulators on GaN and silicon carbide", "design": {"channel": "4H-SiC", "host": "P", "guest": null, "share": 0.4, "nitrogen": 0.1}, "what": "one periodic stack of amorphous P₁O₂.₁₄N₀.₂₄ and 4H-SiC(0001), with two interfaces", "formula": "C120H24N9O76P31Si120", "method": "Quenched from the melt with the learned potential PET-MAD, and partly relaxed in r²SCAN with the channel's inner planes held. The barriers use this stack's line-up, HSE06 edges for the channel, and dielectric-dependent PBE0 edges for the vibrating glass. The channel is two mirrored halves, whose backs are capped with hydrogen and face each other across a gap.", "check_against_measurements": {"summary": "Barriers for holes were compared with 18 photoemission values from three groups, mostly of simple oxides on GaN. A change of insulator within one group's values was 0.63 eV off, against 1.03 eV for predicting no change, but among the metal oxides alone it was hardly better than predicting no change. Barriers for electrons failed the same check (1.6 eV off, no better than no change), and oxynitrides, the interface's own dipole and the other properties are unchecked.", "properties": {"barrier for holes": {"bar": "missed, with an error in a change of 0.63 eV, where 0.5 was allowed and predicting no change gives 1.03", "least_change_taken_as_resolved": "0.65 eV"}}, "failed": {"barrier for electrons": "an error in a change of 1.63 eV, against a bar of 0.50 and 1.60 for predicting no change"}}, "known_limit": "Against 12 measured cases on GaN and SiC, ten of this method's conduction edges were within about 0.8 eV, as often high as low. MgO's was about 3 eV too low, and that of an oxide of Al and Ti 1.5 eV too high. So a change in the barrier for electrons between insulators was no better than predicting none.", "caveats": ["By our own rule, a cell is partly crystallised if its cations' strongest Bragg peak is over half a perfect crystal's. Glassy ones have 0.15 to 0.4 of it, and some lie between.", "The hybrid's gaps of these glasses can miss those of real films by about 2 eV either way. Silica's is 9.9 eV against a measured 8.9 (Afanas'ev and Stesmans, 2000), and MgO's barriers on GaN are 2.3 eV for holes and 0.1 for electrons, against a measured 1.2 and 2.8 (Supardan and colleagues, 2019)."], "quench_ps": 14.1, "partly_crystallised": false, "strongest_bragg_peak_of_the_cations": 0.224, "barriers_ev": {"electrons": 4.587, "holes": 0.953}, "r2scan_gap_at_one_k_point_ev": 1.064, "largest_force_left_ev_angstrom": 1.055, "structure_from_learned_potential": {"lattice_angstrom": [[9.228, 5.328, 0.0], [-9.228, 5.328, 0.0], [0.0, 0.0, 47.935]], "sites_fractional": [["Si", 0.9977, 0.5004, 0.5693], ["Si", 0.1718, 0.8352, 0.5712], ["Si", 0.9961, 0.9972, 0.57], ["Si", 0.167, 0.3298, 0.5722], ["Si", 0.3299, 0.6697, 0.5725], ["Si", 0.3316, 0.1701, 0.5716], ["Si", 0.5067, 0.5051, 0.5722], ["Si", 0.6726, 0.839, 0.572], ["Si", 0.5006, 0.0133, 0.5734], ["Si", 0.6715, 0.3383, 0.5705], ["Si", 0.8371, 0.6648, 0.5684], ["Si", 0.8303, 0.1671, 0.5714], ["C", 0.1662, 0.6671, 0.5578], ["C", 0.333, 0.0042, 0.5585], ["C", 0.1644, 0.1652, 0.5581], ["C", 0.3351, 0.5022, 0.5608], ["C", 0.5012, 0.8385, 0.5614], ["C", 0.5016, 0.3358, 0.5592], ["C", 0.6701, 0.6709, 0.5586], ["C", 0.8333, 0.0033, 0.5577], ["C", 0.668, 0.1706, 0.5582], ["C", 0.8338, 0.4993, 0.5555], ["C", 0.0037, 0.8342, 0.5582], ["C", 0.0015, 0.3333, 0.5596], ["Si", 0.1666, 0.6669, 0.5187], ["Si", 0.3333, 0.0009, 0.5192], ["Si", 0.1661, 0.1662, 0.5189], ["Si", 0.3337, 0.5005, 0.5198], ["Si", 0.5002, 0.8346, 0.5201], ["Si", 0.5003, 0.3337, 0.5193], ["Si", 0.6668, 0.6673, 0.5189], ["Si", 0.833, 0.0007, 0.5187], ["Si", 0.6667, 0.1671, 0.519], ["Si", 0.8332, 0.4995, 0.5175], ["Si", 0.0013, 0.8337, 0.5187], ["Si", 0.0002, 0.3328, 0.5192], ["C", 0.1667, 0.5, 0.5062], ["C", 0.3333, 0.8333, 0.5062], ["C", 0.1667, 1.0, 0.5062], ["C", 0.3333, 0.3333, 0.5062], ["C", 0.5, 0.6667, 0.5062], ["C", 0.5, 0.1667, 0.5062], ["C", 0.6667, 0.5, 0.5062], ["C", 0.8333, 0.8333, 0.5062], ["C", 0.6667, 1.0, 0.5062], ["C", 0.8333, 0.3333, 0.5062], ["C", 0.0, 0.6667, 0.5062], ["C", 0.0, 0.1667, 0.5062], ["Si", 0.1667, 0.5, 0.4666], ["Si", 0.3333, 0.8333, 0.4666], ["Si", 0.1667, 1.0, 0.4666], ["Si", 0.3333, 0.3333, 0.4666], ["Si", 0.5, 0.6667, 0.4666], ["Si", 0.5, 0.1667, 0.4666], ["Si", 0.6667, 0.5, 0.4666], ["Si", 0.8333, 0.8333, 0.4666], ["Si", 0.6667, 1.0, 0.4666], ["Si", 0.8333, 0.3333, 0.4666], ["Si", 0.0, 0.6667, 0.4666], ["Si", 0.0, 0.1667, 0.4666], ["C", 0.1667, 0.6667, 0.4535], ["C", 0.3333, 0.0, 0.4535], ["C", 0.1667, 0.1667, 0.4535], ["C", 0.3333, 0.5, 0.4535], ["C", 0.5, 0.8333, 0.4535], ["C", 0.5, 0.3333, 0.4535], ["C", 0.6667, 0.6667, 0.4535], ["C", 0.8333, 0.0, 0.4535], ["C", 0.6667, 0.1667, 0.4535], ["C", 0.8333, 0.5, 0.4535], ["C", 0.0, 0.8333, 0.4535], ["C", 0.0, 0.3333, 0.4535], ["Si", 0.1667, 0.6667, 0.4141], ["Si", 0.3333, 0.0, 0.4141], ["Si", 0.1667, 0.1667, 0.4141], ["Si", 0.3333, 0.5, 0.4141], ["Si", 0.5, 0.8333, 0.4141], ["Si", 0.5, 0.3333, 0.4141], ["Si", 0.6667, 0.6667, 0.4141], ["Si", 0.8333, 0.0, 0.4141], ["Si", 0.6667, 0.1667, 0.4141], ["Si", 0.8333, 0.5, 0.4141], ["Si", 0.0, 0.8333, 0.4141], ["Si", 0.0, 0.3333, 0.4141], ["C", 1.0, 0.5, 0.4011], ["C", 0.1667, 0.8333, 0.4011], ["C", 0.0, 0.0, 0.4011], ["C", 0.1667, 0.3333, 0.4011], ["C", 0.3333, 0.6667, 0.4011], ["C", 0.3333, 0.1667, 0.4011], ["C", 0.5, 0.5, 0.4011], ["C", 0.6667, 0.8333, 0.4011], ["C", 0.5, 1.0, 0.4011], ["C", 0.6667, 0.3333, 0.4011], ["C", 0.8333, 0.6667, 0.4011], ["C", 0.8333, 0.1667, 0.4011], ["Si", 1.0, 0.5, 0.3616], ["Si", 0.1667, 0.8333, 0.3616], ["Si", 0.0, 0.0, 0.3616], ["Si", 0.1667, 0.3333, 0.3616], ["Si", 0.3333, 0.6667, 0.3616], ["Si", 0.3333, 0.1667, 0.3616], ["Si", 0.5, 0.5, 0.3616], ["Si", 0.6667, 0.8333, 0.3616], ["Si", 0.5, 1.0, 0.3616], ["Si", 0.6667, 0.3333, 0.3616], ["Si", 0.8333, 0.6667, 0.3616], ["Si", 0.8333, 0.1667, 0.3616], ["C", 0.1667, 0.6667, 0.3484], ["C", 0.3333, 0.0, 0.3484], ["C", 0.1667, 0.1667, 0.3484], ["C", 0.3333, 0.5, 0.3484], ["C", 0.5, 0.8333, 0.3484], ["C", 0.5, 0.3333, 0.3484], ["C", 0.6667, 0.6667, 0.3484], ["C", 0.8333, 0.0, 0.3484], ["C", 0.6667, 0.1667, 0.3484], ["C", 0.8333, 0.5, 0.3484], ["C", 0.0, 0.8333, 0.3484], ["C", 0.0, 0.3333, 0.3484], ["H", 0.1667, 0.6667, 0.3261], ["H", 0.3333, 0.0, 0.3261], ["H", 0.1667, 0.1667, 0.3261], ["H", 0.3333, 0.5, 0.3261], ["H", 0.5, 0.8333, 0.3261], ["H", 0.5, 0.3333, 0.3261], ["H", 0.6667, 0.6667, 0.3261], ["H", 0.8333, 0.0, 0.3261], ["H", 0.6667, 0.1667, 0.3261], ["H", 0.8333, 0.5, 0.3261], ["H", 0.0, 0.8333, 0.3261], ["H", 0.0, 0.3333, 0.3261], ["Si", 0.0037, 0.4963, 1.0], ["Si", 0.1644, 0.8284, 0.0004], ["Si", 0.9956, 0.0009, 0.0004], ["Si", 0.1671, 0.3348, 0.0004], ["Si", 0.3314, 0.6635, 0.0005], ["Si", 0.3319, 0.1722, 0.9992], ["Si", 0.4989, 0.4976, 0.0004], ["Si", 0.6705, 0.8324, 0.0005], ["Si", 0.5047, 0.0045, 0.9998], ["Si", 0.6681, 0.3301, 0.0001], ["Si", 0.842, 0.6742, 0.9968], ["Si", 0.8295, 0.1657, 0.0014], ["C", 0.1678, 0.666, 0.0141], ["C", 0.3331, 0.0014, 0.0107], ["C", 0.1645, 0.1666, 0.0126], ["C", 0.3345, 0.4999, 0.0141], ["C", 0.5007, 0.833, 0.0113], ["C", 0.5015, 0.3324, 0.0129], ["C", 0.6699, 0.6644, 0.0117], ["C", 0.8312, 0.0, 0.0141], ["C", 0.6662, 0.1669, 0.015], ["C", 0.8361, 0.5029, 0.0105], ["C", 0.0017, 0.836, 0.0129], ["C", 0.9992, 0.329, 0.0138], ["Si", 0.1667, 0.6663, 0.0529], ["Si", 0.3333, 0.0007, 0.0519], ["Si", 0.166, 0.1667, 0.0524], ["Si", 0.3333, 0.5, 0.053], ["Si", 0.5002, 0.8333, 0.0521], ["Si", 0.5003, 0.333, 0.0525], ["Si", 0.6678, 0.6659, 0.052], ["Si", 0.833, 0.0002, 0.053], ["Si", 0.6665, 0.1668, 0.0533], ["Si", 0.8338, 0.5013, 0.0516], ["Si", 0.9999, 0.8334, 0.0524], ["Si", 0.0001, 0.3325, 0.0529], ["C", 0.1667, 0.5, 0.0655], ["C", 0.3333, 0.8333, 0.0655], ["C", 0.1667, 1.0, 0.0655], ["C", 0.3333, 0.3333, 0.0655], ["C", 0.5, 0.6667, 0.0655], ["C", 0.5, 0.1667, 0.0655], ["C", 0.6667, 0.5, 0.0655], ["C", 0.8333, 0.8333, 0.0655], ["C", 0.6667, 1.0, 0.0655], ["C", 0.8333, 0.3333, 0.0655], ["C", 0.0, 0.6667, 0.0655], ["C", 0.0, 0.1667, 0.0655], ["Si", 0.1667, 0.5, 0.1051], ["Si", 0.3333, 0.8333, 0.1051], ["Si", 0.1667, 1.0, 0.1051], ["Si", 0.3333, 0.3333, 0.1051], ["Si", 0.5, 0.6667, 0.1051], ["Si", 0.5, 0.1667, 0.1051], ["Si", 0.6667, 0.5, 0.1051], ["Si", 0.8333, 0.8333, 0.1051], ["Si", 0.6667, 1.0, 0.1051], ["Si", 0.8333, 0.3333, 0.1051], ["Si", 0.0, 0.6667, 0.1051], ["Si", 0.0, 0.1667, 0.1051], ["C", 0.1667, 0.6667, 0.1182], ["C", 0.3333, 0.0, 0.1182], ["C", 0.1667, 0.1667, 0.1182], ["C", 0.3333, 0.5, 0.1182], ["C", 0.5, 0.8333, 0.1182], ["C", 0.5, 0.3333, 0.1182], ["C", 0.6667, 0.6667, 0.1182], ["C", 0.8333, 0.0, 0.1182], ["C", 0.6667, 0.1667, 0.1182], ["C", 0.8333, 0.5, 0.1182], ["C", 0.0, 0.8333, 0.1182], ["C", 0.0, 0.3333, 0.1182], ["Si", 0.1667, 0.6667, 0.1576], ["Si", 0.3333, 0.0, 0.1576], ["Si", 0.1667, 0.1667, 0.1576], ["Si", 0.3333, 0.5, 0.1576], ["Si", 0.5, 0.8333, 0.1576], ["Si", 0.5, 0.3333, 0.1576], ["Si", 0.6667, 0.6667, 0.1576], ["Si", 0.8333, 0.0, 0.1576], ["Si", 0.6667, 0.1667, 0.1576], ["Si", 0.8333, 0.5, 0.1576], ["Si", 0.0, 0.8333, 0.1576], ["Si", 0.0, 0.3333, 0.1576], ["C", 1.0, 0.5, 0.1706], ["C", 0.1667, 0.8333, 0.1706], ["C", 0.0, 0.0, 0.1706], ["C", 0.1667, 0.3333, 0.1706], ["C", 0.3333, 0.6667, 0.1706], ["C", 0.3333, 0.1667, 0.1706], ["C", 0.5, 0.5, 0.1706], ["C", 0.6667, 0.8333, 0.1706], ["C", 0.5, 1.0, 0.1706], ["C", 0.6667, 0.3333, 0.1706], ["C", 0.8333, 0.6667, 0.1706], ["C", 0.8333, 0.1667, 0.1706], ["Si", 1.0, 0.5, 0.2101], ["Si", 0.1667, 0.8333, 0.2101], ["Si", 0.0, 0.0, 0.2101], ["Si", 0.1667, 0.3333, 0.2101], ["Si", 0.3333, 0.6667, 0.2101], ["Si", 0.3333, 0.1667, 0.2101], ["Si", 0.5, 0.5, 0.2101], ["Si", 0.6667, 0.8333, 0.2101], ["Si", 0.5, 1.0, 0.2101], ["Si", 0.6667, 0.3333, 0.2101], ["Si", 0.8333, 0.6667, 0.2101], ["Si", 0.8333, 0.1667, 0.2101], ["C", 0.1667, 0.6667, 0.2233], ["C", 0.3333, 0.0, 0.2233], ["C", 0.1667, 0.1667, 0.2233], ["C", 0.3333, 0.5, 0.2233], ["C", 0.5, 0.8333, 0.2233], ["C", 0.5, 0.3333, 0.2233], ["C", 0.6667, 0.6667, 0.2233], ["C", 0.8333, 0.0, 0.2233], ["C", 0.6667, 0.1667, 0.2233], ["C", 0.8333, 0.5, 0.2233], ["C", 0.0, 0.8333, 0.2233], ["C", 0.0, 0.3333, 0.2233], ["H", 0.1667, 0.6667, 0.2456], ["H", 0.3333, 0.0, 0.2456], ["H", 0.1667, 0.1667, 0.2456], ["H", 0.3333, 0.5, 0.2456], ["H", 0.5, 0.8333, 0.2456], ["H", 0.5, 0.3333, 0.2456], ["H", 0.6667, 0.6667, 0.2456], ["H", 0.8333, 0.0, 0.2456], ["H", 0.6667, 0.1667, 0.2456], ["H", 0.8333, 0.5, 0.2456], ["H", 0.0, 0.8333, 0.2456], ["H", 0.0, 0.3333, 0.2456], ["O", 0.1441, 0.1261, 0.6459], ["N", 0.2832, 0.9692, 0.7008], ["O", 0.8867, 0.9455, 0.7487], ["O", 0.9735, 0.4977, 0.6036], ["O", 0.3778, 0.6551, 0.8534], ["N", 0.2268, 0.7304, 0.8867], ["O", 0.6043, 0.4932, 0.6553], ["P", 0.671, 0.1655, 0.9519], ["N", 0.854, 0.5279, 0.6482], ["P", 0.8043, 0.1429, 0.6383], ["O", 0.8368, 0.7907, 0.6429], ["N", 0.8756, 0.7254, 0.9598], ["P", 0.2766, 0.7081, 0.856], ["O", 0.3111, 0.4685, 0.7029], ["N", 0.0254, 0.4817, 0.9661], ["N", 0.7828, 0.6709, 0.7452], ["O", 0.8474, 0.6505, 0.8244], ["P", 0.8366, 0.8611, 0.9496], ["O", 0.8402, 0.4708, 0.7882], ["P", 0.2023, 0.6306, 0.7346], ["O", 0.3205, 0.19, 0.6054], ["O", 0.3009, 0.0338, 0.753], ["O", 0.7074, 0.3849, 0.6871], ["P", 0.3395, 0.3478, 0.9505], ["O", 0.0195, 0.6419, 0.9248], ["P", 0.1784, 0.4697, 0.6874], ["O", 0.3114, 0.6399, 0.966], ["O", 0.0461, 0.8511, 0.7322], ["O", 0.8125, 0.1596, 0.6055], ["O", 0.3859, 0.3916, 0.8178], ["P", 0.6407, 0.5351, 0.7503], ["O", 0.5094, 0.9905, 0.8019], ["O", 0.81, 0.3132, 0.7277], ["O", 0.1292, 0.6619, 0.6467], ["O", 0.0858, 0.9057, 0.9252], ["O", 0.1175, 0.5946, 0.8412], ["O", 0.9603, 0.2159, 0.7471], ["O", 0.2291, 0.7839, 0.7392], ["O", 0.36, 0.3713, 0.6421], ["O", 0.0883, 0.1149, 0.7158], ["P", 0.9737, 0.3491, 0.7332], ["P", 0.9157, 0.8194, 0.7539], ["O", 0.4772, 0.477, 0.9662], ["O", 0.667, 0.3007, 0.9661], ["O", 0.2722, 0.7494, 0.7909], ["O", 0.8025, 0.1612, 0.9673], ["O", 0.8631, 0.0369, 0.6431], ["P", 0.874, 0.8086, 0.8123], ["O", 0.5558, 0.157, 0.7109], ["O", 0.9876, 0.478, 0.8858], ["O", 0.976, 0.9191, 0.831], ["O", 0.6395, 0.0352, 0.6472], ["O", 0.7045, 0.3719, 0.6047], ["P", 0.2797, 0.0954, 0.7841], ["P", 0.3568, 0.8844, 0.8069], ["O", 0.167, 0.307, 0.6064], ["O", 0.5336, 0.5158, 0.606], ["P", 0.9403, 0.0715, 0.7243], ["P", 0.1092, 0.6049, 0.9034], ["O", 0.1971, 0.6178, 0.7009], ["P", 0.215, 0.9213, 0.7303], ["O", 0.1742, 0.4483, 0.6579], ["O", 0.6332, 0.3907, 0.7378], ["O", 0.9793, 0.8188, 0.7822], ["O", 0.6292, 0.3962, 0.822], ["O", 0.193, 0.8315, 0.6054], ["O", 0.325, 0.2067, 0.9655], ["P", 0.038, 0.7785, 0.9424], ["O", 0.4446, 0.2286, 0.7868], ["O", 0.7412, 0.7859, 0.7986], ["O", 0.8521, 0.4376, 0.8419], ["O", 0.6768, 0.1673, 0.922], ["O", 0.0048, 0.3156, 0.8477], ["N", 0.0642, 0.5011, 0.7473], ["O", 0.9735, 0.9759, 0.6039], ["O", 0.5312, 0.0296, 0.9658], ["N", 0.4988, 0.0605, 0.6065], ["O", 0.7998, 0.6508, 0.6918], ["P", 0.4066, 0.1235, 0.6912], ["O", 0.3017, 0.6714, 0.6065], ["O", 0.5398, 0.7302, 0.7029], ["O", 0.5022, 0.5204, 0.7351], ["O", 0.6954, 0.8295, 0.9667], ["O", 0.4588, 0.1093, 0.6595], ["P", 0.8446, 0.5093, 0.617], ["O", 0.8165, 0.0457, 0.7071], ["P", 0.4963, 0.3743, 0.8042], ["P", 0.8017, 0.4928, 0.8162], ["O", 0.3161, 0.852, 0.8399], ["O", 0.1745, 0.5226, 0.9221], ["O", 0.4013, 0.2569, 0.6925], ["O", 0.7044, 0.8558, 0.6061], ["O", 0.3484, 0.3538, 0.9205], ["P", 0.4934, 0.0216, 0.6372], ["O", 0.8476, 0.6424, 0.602], ["O", 0.1708, 0.1372, 0.7808], ["O", 0.9659, 0.9959, 0.9664], ["O", 0.1491, 0.7996, 0.9664], ["N", 0.1943, 0.3607, 0.9635], ["P", 0.4984, 0.5239, 0.6379], ["O", 0.4877, 0.6499, 0.645], ["O", 0.3483, 0.6347, 0.7422], ["O", 0.8683, 0.2782, 0.6532], ["O", 0.2653, 0.9793, 0.8043], ["O", 0.5842, 0.4945, 0.78], ["P", 0.2368, 0.238, 0.6266], ["P", 0.9973, 0.4449, 0.8526], ["P", 0.8437, 0.9035, 0.6254], ["O", 0.0336, 0.3537, 0.7025], ["P", 0.6774, 0.315, 0.7155], ["O", 0.379, 0.8605, 0.6433], ["P", 0.2389, 0.7455, 0.6266], ["P", 0.1676, 0.4995, 0.9544], ["O", 0.8182, 0.8761, 0.9202], ["P", 0.4402, 0.6046, 0.7187], ["P", 0.7556, 0.5411, 0.6704]]}, "structure_after_r2scan": {"lattice_angstrom": [[9.228, 5.328, 0.0], [-9.228, 5.328, 0.0], [0.0, 0.0, 47.935]], "sites_fractional": [["Si", 0.9972, 0.4991, 0.5696], ["Si", 0.1719, 0.8332, 0.5717], ["Si", 0.9943, 0.9948, 0.5707], ["Si", 0.1659, 0.3289, 0.5724], ["Si", 0.3292, 0.6667, 0.5725], ["Si", 0.3305, 0.1689, 0.5724], ["Si", 0.505, 0.5031, 0.5727], ["Si", 0.6709, 0.8366, 0.5722], ["Si", 0.4998, 0.0115, 0.5738], ["Si", 0.6704, 0.3363, 0.5709], ["Si", 0.8363, 0.6631, 0.569], ["Si", 0.8294, 0.1649, 0.5717], ["C", 0.1657, 0.6655, 0.5578], ["C", 0.3321, 0.0031, 0.5588], ["C", 0.1629, 0.1635, 0.5585], ["C", 0.3342, 0.5003, 0.5605], ["C", 0.5001, 0.8364, 0.5614], ["C", 0.5005, 0.3342, 0.5596], ["C", 0.6691, 0.6688, 0.5588], ["C", 0.8324, 0.0014, 0.5579], ["C", 0.6677, 0.1691, 0.5584], ["C", 0.8331, 0.4981, 0.5557], ["C", 0.0034, 0.8328, 0.5587], ["C", 0.0003, 0.3318, 0.5597], ["Si", 0.1665, 0.6666, 0.5189], ["Si", 0.333, 0.0008, 0.5195], ["Si", 0.1657, 0.1657, 0.5193], ["Si", 0.3336, 0.5001, 0.5199], ["Si", 0.5001, 0.8343, 0.5203], ["Si", 0.5001, 0.3332, 0.5196], ["Si", 0.6667, 0.6669, 0.5192], ["Si", 0.8329, 0.0004, 0.5189], ["Si", 0.6666, 0.167, 0.5192], ["Si", 0.833, 0.4992, 0.5178], ["Si", 0.0014, 0.8335, 0.5191], ["Si", 1.0, 0.3325, 0.5195], ["C", 0.1667, 0.5, 0.5062], ["C", 0.3333, 0.8333, 0.5062], ["C", 0.1667, 1.0, 0.5062], ["C", 0.3333, 0.3333, 0.5062], ["C", 0.5, 0.6667, 0.5062], ["C", 0.5, 0.1667, 0.5062], ["C", 0.6667, 0.5, 0.5062], ["C", 0.8333, 0.8333, 0.5062], ["C", 0.6667, 1.0, 0.5062], ["C", 0.8333, 0.3333, 0.5062], ["C", 0.0, 0.6667, 0.5062], ["C", 0.0, 0.1667, 0.5062], ["Si", 0.1667, 0.5, 0.4666], ["Si", 0.3333, 0.8333, 0.4666], ["Si", 0.1667, 1.0, 0.4666], ["Si", 0.3333, 0.3333, 0.4666], ["Si", 0.5, 0.6667, 0.4666], ["Si", 0.5, 0.1667, 0.4666], ["Si", 0.6667, 0.5, 0.4666], ["Si", 0.8333, 0.8333, 0.4666], ["Si", 0.6667, 1.0, 0.4666], ["Si", 0.8333, 0.3333, 0.4666], ["Si", 0.0, 0.6667, 0.4666], ["Si", 0.0, 0.1667, 0.4666], ["C", 0.1667, 0.6667, 0.4535], ["C", 0.3333, 0.0, 0.4535], ["C", 0.1667, 0.1667, 0.4535], ["C", 0.3333, 0.5, 0.4535], ["C", 0.5, 0.8333, 0.4535], ["C", 0.5, 0.3333, 0.4535], ["C", 0.6667, 0.6667, 0.4535], ["C", 0.8333, 0.0, 0.4535], ["C", 0.6667, 0.1667, 0.4535], ["C", 0.8333, 0.5, 0.4535], ["C", 0.0, 0.8333, 0.4535], ["C", 0.0, 0.3333, 0.4535], ["Si", 0.1667, 0.6667, 0.4141], ["Si", 0.3333, 0.0, 0.4141], ["Si", 0.1667, 0.1667, 0.4141], ["Si", 0.3333, 0.5, 0.4141], ["Si", 0.5, 0.8333, 0.4141], ["Si", 0.5, 0.3333, 0.4141], ["Si", 0.6667, 0.6667, 0.4141], ["Si", 0.8333, 0.0, 0.4141], ["Si", 0.6667, 0.1667, 0.4141], ["Si", 0.8333, 0.5, 0.4141], ["Si", 0.0, 0.8333, 0.4141], ["Si", 0.0, 0.3333, 0.4141], ["C", 1.0, 0.5, 0.4011], ["C", 0.1667, 0.8333, 0.4011], ["C", 0.0, 0.0, 0.4011], ["C", 0.1667, 0.3333, 0.4011], ["C", 0.3333, 0.6667, 0.4011], ["C", 0.3333, 0.1667, 0.4011], ["C", 0.5, 0.5, 0.4011], ["C", 0.6667, 0.8333, 0.4011], ["C", 0.5, 1.0, 0.4011], ["C", 0.6667, 0.3333, 0.4011], ["C", 0.8333, 0.6667, 0.4011], ["C", 0.8333, 0.1667, 0.4011], ["Si", 1.0, 0.5, 0.3616], ["Si", 0.1667, 0.8333, 0.3616], ["Si", 0.0, 0.0, 0.3616], ["Si", 0.1667, 0.3333, 0.3616], ["Si", 0.3333, 0.6667, 0.3616], ["Si", 0.3333, 0.1667, 0.3616], ["Si", 0.5, 0.5, 0.3616], ["Si", 0.6667, 0.8333, 0.3616], ["Si", 0.5, 1.0, 0.3616], ["Si", 0.6667, 0.3333, 0.3616], ["Si", 0.8333, 0.6667, 0.3616], ["Si", 0.8333, 0.1667, 0.3616], ["C", 0.1667, 0.6667, 0.3484], ["C", 0.3333, 0.0, 0.3484], ["C", 0.1667, 0.1667, 0.3484], ["C", 0.3333, 0.5, 0.3484], ["C", 0.5, 0.8333, 0.3484], ["C", 0.5, 0.3333, 0.3484], ["C", 0.6667, 0.6667, 0.3484], ["C", 0.8333, 0.0, 0.3484], ["C", 0.6667, 0.1667, 0.3484], ["C", 0.8333, 0.5, 0.3484], ["C", 0.0, 0.8333, 0.3484], ["C", 0.0, 0.3333, 0.3484], ["H", 0.1667, 0.6667, 0.3261], ["H", 0.3333, 0.0, 0.3261], ["H", 0.1667, 0.1667, 0.3261], ["H", 0.3333, 0.5, 0.3261], ["H", 0.5, 0.8333, 0.3261], ["H", 0.5, 0.3333, 0.3261], ["H", 0.6667, 0.6667, 0.3261], ["H", 0.8333, 0.0, 0.3261], ["H", 0.6667, 0.1667, 0.3261], ["H", 0.8333, 0.5, 0.3261], ["H", 0.0, 0.8333, 0.3261], ["H", 0.0, 0.3333, 0.3261], ["Si", 0.0033, 0.4963, 0.9998], ["Si", 0.1637, 0.8283, 0.0003], ["Si", 0.9953, 0.0012, 0.0004], ["Si", 0.1667, 0.3351, 0.0003], ["Si", 0.3306, 0.6636, 0.0004], ["Si", 0.3317, 0.172, 0.9992], ["Si", 0.4983, 0.4976, 0.0005], ["Si", 0.67, 0.8325, 0.0002], ["Si", 0.5038, 0.0044, 0.9996], ["Si", 0.6671, 0.3301, 0.0003], ["Si", 0.8414, 0.6738, 0.9967], ["Si", 0.8287, 0.1656, 0.0013], ["C", 0.1674, 0.6665, 0.0141], ["C", 0.3324, 0.0012, 0.0106], ["C", 0.1642, 0.1667, 0.0126], ["C", 0.3341, 0.5003, 0.0141], ["C", 0.5003, 0.833, 0.0111], ["C", 0.5011, 0.3327, 0.0131], ["C", 0.6689, 0.6644, 0.0117], ["C", 0.8307, 0.0002, 0.014], ["C", 0.6653, 0.1666, 0.0151], ["C", 0.8354, 0.5025, 0.0106], ["C", 0.0014, 0.8361, 0.013], ["C", 0.9983, 0.3288, 0.0138], ["Si", 0.1666, 0.6663, 0.0527], ["Si", 0.3332, 0.0005, 0.0517], ["Si", 0.1658, 0.1666, 0.0523], ["Si", 0.3333, 0.5, 0.0528], ["Si", 0.5001, 0.8332, 0.0519], ["Si", 0.5003, 0.3329, 0.0524], ["Si", 0.6676, 0.6657, 0.0519], ["Si", 0.8328, 0.0003, 0.0528], ["Si", 0.6664, 0.1666, 0.0532], ["Si", 0.8338, 0.5012, 0.0515], ["Si", 0.9999, 0.8334, 0.0523], ["Si", 0.9998, 0.3321, 0.0527], ["C", 0.1667, 0.5, 0.0655], ["C", 0.3333, 0.8333, 0.0655], ["C", 0.1667, 1.0, 0.0655], ["C", 0.3333, 0.3333, 0.0655], ["C", 0.5, 0.6667, 0.0655], ["C", 0.5, 0.1667, 0.0655], ["C", 0.6667, 0.5, 0.0655], ["C", 0.8333, 0.8333, 0.0655], ["C", 0.6667, 1.0, 0.0655], ["C", 0.8333, 0.3333, 0.0655], ["C", 0.0, 0.6667, 0.0655], ["C", 0.0, 0.1667, 0.0655], ["Si", 0.1667, 0.5, 0.1051], ["Si", 0.3333, 0.8333, 0.1051], ["Si", 0.1667, 1.0, 0.1051], ["Si", 0.3333, 0.3333, 0.1051], ["Si", 0.5, 0.6667, 0.1051], ["Si", 0.5, 0.1667, 0.1051], ["Si", 0.6667, 0.5, 0.1051], ["Si", 0.8333, 0.8333, 0.1051], ["Si", 0.6667, 1.0, 0.1051], ["Si", 0.8333, 0.3333, 0.1051], ["Si", 0.0, 0.6667, 0.1051], ["Si", 0.0, 0.1667, 0.1051], ["C", 0.1667, 0.6667, 0.1182], ["C", 0.3333, 0.0, 0.1182], ["C", 0.1667, 0.1667, 0.1182], ["C", 0.3333, 0.5, 0.1182], ["C", 0.5, 0.8333, 0.1182], ["C", 0.5, 0.3333, 0.1182], ["C", 0.6667, 0.6667, 0.1182], ["C", 0.8333, 0.0, 0.1182], ["C", 0.6667, 0.1667, 0.1182], ["C", 0.8333, 0.5, 0.1182], ["C", 0.0, 0.8333, 0.1182], ["C", 0.0, 0.3333, 0.1182], ["Si", 0.1667, 0.6667, 0.1576], ["Si", 0.3333, 0.0, 0.1576], ["Si", 0.1667, 0.1667, 0.1576], ["Si", 0.3333, 0.5, 0.1576], ["Si", 0.5, 0.8333, 0.1576], ["Si", 0.5, 0.3333, 0.1576], ["Si", 0.6667, 0.6667, 0.1576], ["Si", 0.8333, 0.0, 0.1576], ["Si", 0.6667, 0.1667, 0.1576], ["Si", 0.8333, 0.5, 0.1576], ["Si", 0.0, 0.8333, 0.1576], ["Si", 0.0, 0.3333, 0.1576], ["C", 1.0, 0.5, 0.1706], ["C", 0.1667, 0.8333, 0.1706], ["C", 0.0, 0.0, 0.1706], ["C", 0.1667, 0.3333, 0.1706], ["C", 0.3333, 0.6667, 0.1706], ["C", 0.3333, 0.1667, 0.1706], ["C", 0.5, 0.5, 0.1706], ["C", 0.6667, 0.8333, 0.1706], ["C", 0.5, 1.0, 0.1706], ["C", 0.6667, 0.3333, 0.1706], ["C", 0.8333, 0.6667, 0.1706], ["C", 0.8333, 0.1667, 0.1706], ["Si", 1.0, 0.5, 0.2101], ["Si", 0.1667, 0.8333, 0.2101], ["Si", 0.0, 0.0, 0.2101], ["Si", 0.1667, 0.3333, 0.2101], ["Si", 0.3333, 0.6667, 0.2101], ["Si", 0.3333, 0.1667, 0.2101], ["Si", 0.5, 0.5, 0.2101], ["Si", 0.6667, 0.8333, 0.2101], ["Si", 0.5, 1.0, 0.2101], ["Si", 0.6667, 0.3333, 0.2101], ["Si", 0.8333, 0.6667, 0.2101], ["Si", 0.8333, 0.1667, 0.2101], ["C", 0.1667, 0.6667, 0.2233], ["C", 0.3333, 0.0, 0.2233], ["C", 0.1667, 0.1667, 0.2233], ["C", 0.3333, 0.5, 0.2233], ["C", 0.5, 0.8333, 0.2233], ["C", 0.5, 0.3333, 0.2233], ["C", 0.6667, 0.6667, 0.2233], ["C", 0.8333, 0.0, 0.2233], ["C", 0.6667, 0.1667, 0.2233], ["C", 0.8333, 0.5, 0.2233], ["C", 0.0, 0.8333, 0.2233], ["C", 0.0, 0.3333, 0.2233], ["H", 0.1667, 0.6667, 0.2456], ["H", 0.3333, 0.0, 0.2456], ["H", 0.1667, 0.1667, 0.2456], ["H", 0.3333, 0.5, 0.2456], ["H", 0.5, 0.8333, 0.2456], ["H", 0.5, 0.3333, 0.2456], ["H", 0.6667, 0.6667, 0.2456], ["H", 0.8333, 0.0, 0.2456], ["H", 0.6667, 0.1667, 0.2456], ["H", 0.8333, 0.5, 0.2456], ["H", 0.0, 0.8333, 0.2456], ["H", 0.0, 0.3333, 0.2456], ["O", 0.1365, 0.1277, 0.6461], ["N", 0.262, 0.9576, 0.7008], ["O", 0.8697, 0.9248, 0.7527], ["O", 0.9743, 0.4969, 0.6038], ["O", 0.3692, 0.613, 0.8564], ["N", 0.2098, 0.7056, 0.8818], ["O", 0.6006, 0.4797, 0.6546], ["P", 0.6697, 0.1672, 0.9518], ["N", 0.8539, 0.5215, 0.6486], ["P", 0.8078, 0.1432, 0.6387], ["O", 0.8311, 0.7825, 0.6434], ["N", 0.8764, 0.7262, 0.9596], ["P", 0.2574, 0.6513, 0.854], ["O", 0.2878, 0.4421, 0.7132], ["N", 0.0263, 0.4824, 0.966], ["N", 0.7632, 0.6472, 0.7479], ["O", 0.868, 0.5784, 0.8196], ["P", 0.8378, 0.862, 0.9494], ["O", 0.8054, 0.3546, 0.7905], ["P", 0.1925, 0.6246, 0.7474], ["O", 0.3172, 0.1901, 0.6062], ["O", 0.2792, 0.031, 0.7521], ["O", 0.701, 0.3656, 0.6858], ["P", 0.3396, 0.3476, 0.9503], ["O", 0.0224, 0.6447, 0.9239], ["P", 0.173, 0.4679, 0.6956], ["O", 0.3104, 0.6401, 0.9659], ["O", 0.0259, 0.831, 0.7333], ["O", 0.8104, 0.1531, 0.6058], ["O", 0.3914, 0.3667, 0.8187], ["P", 0.6258, 0.5063, 0.7531], ["O", 0.4647, 0.8922, 0.7897], ["O", 0.7911, 0.2956, 0.7288], ["O", 0.1341, 0.6596, 0.6476], ["O", 0.0895, 0.9086, 0.9254], ["O", 0.1013, 0.5185, 0.842], ["O", 0.9379, 0.1985, 0.7505], ["O", 0.2218, 0.784, 0.7413], ["O", 0.3542, 0.3722, 0.6429], ["O", 0.0786, 0.1032, 0.7227], ["P", 0.9562, 0.3353, 0.7367], ["P", 0.8977, 0.7968, 0.7557], ["O", 0.477, 0.4761, 0.9663], ["O", 0.6652, 0.3012, 0.9663], ["O", 0.2055, 0.6674, 0.7833], ["O", 0.8009, 0.1621, 0.9672], ["O", 0.8501, 0.0246, 0.6442], ["P", 0.8678, 0.7359, 0.8164], ["O", 0.5393, 0.1389, 0.7096], ["O", 0.9698, 0.4594, 0.8884], ["O", 0.9723, 0.8314, 0.8368], ["O", 0.6424, 0.0531, 0.6489], ["O", 0.705, 0.3694, 0.6049], ["P", 0.2644, 0.0565, 0.7855], ["P", 0.3156, 0.8105, 0.799], ["O", 0.1653, 0.309, 0.6066], ["O", 0.5269, 0.5118, 0.6065], ["P", 0.9275, 0.059, 0.7289], ["P", 0.1007, 0.5954, 0.9021], ["O", 0.1909, 0.6064, 0.7103], ["P", 0.1953, 0.9068, 0.7304], ["O", 0.1881, 0.4608, 0.6659], ["O", 0.6118, 0.3744, 0.7345], ["O", 0.9602, 0.7893, 0.7838], ["O", 0.6206, 0.3461, 0.8258], ["O", 0.1966, 0.8266, 0.6058], ["O", 0.3241, 0.2066, 0.9656], ["P", 0.0385, 0.779, 0.942], ["O", 0.4301, 0.1767, 0.7919], ["O", 0.7206, 0.7012, 0.8092], ["O", 0.8358, 0.3601, 0.8441], ["O", 0.6754, 0.1716, 0.9219], ["O", 0.9916, 0.2587, 0.8633], ["N", 0.0404, 0.4816, 0.7522], ["O", 0.9671, 0.9706, 0.6046], ["O", 0.5306, 0.0307, 0.9657], ["N", 0.4976, 0.0587, 0.6068], ["O", 0.7902, 0.6315, 0.6929], ["P", 0.388, 0.1097, 0.6911], ["O", 0.3002, 0.6618, 0.6065], ["O", 0.528, 0.6922, 0.7094], ["O", 0.4777, 0.4963, 0.7463], ["O", 0.6962, 0.829, 0.9666], ["O", 0.4376, 0.0925, 0.6591], ["P", 0.8451, 0.5068, 0.6174], ["O", 0.8081, 0.0276, 0.71], ["P", 0.4943, 0.3326, 0.8068], ["P", 0.789, 0.4119, 0.8169], ["O", 0.2854, 0.7709, 0.831], ["O", 0.1757, 0.5246, 0.9218], ["O", 0.3887, 0.2461, 0.6921], ["O", 0.6989, 0.8497, 0.6063], ["O", 0.3503, 0.3531, 0.9204], ["P", 0.4908, 0.0192, 0.6376], ["O", 0.8475, 0.6399, 0.6025], ["O", 0.1571, 0.0984, 0.7905], ["O", 0.9658, 0.9961, 0.9665], ["O", 0.1465, 0.7968, 0.9664], ["N", 0.1955, 0.3619, 0.9633], ["P", 0.4978, 0.5206, 0.6389], ["O", 0.4974, 0.651, 0.6467], ["O", 0.3432, 0.625, 0.7499], ["O", 0.8902, 0.2802, 0.6526], ["O", 0.2428, 0.914, 0.7988], ["O", 0.5962, 0.4395, 0.7822], ["P", 0.2331, 0.2397, 0.6272], ["P", 0.98, 0.3857, 0.8586], ["P", 0.8365, 0.8955, 0.6261], ["O", 0.0191, 0.3412, 0.7065], ["P", 0.6633, 0.2963, 0.7145], ["O", 0.3896, 0.8532, 0.6423], ["P", 0.2427, 0.7395, 0.627], ["P", 0.168, 0.5, 0.954], ["O", 0.8206, 0.8793, 0.9201], ["P", 0.4216, 0.5794, 0.727], ["P", 0.7498, 0.5259, 0.6709]]}, "definitions": "The barrier for holes is the channel's valence edge less the insulator's, and that for electrons is the insulator's conduction edge less the channel's. By our own rule, the glass's valence edge passes over one filled level for every 20 anions, which in oxides usually puts it 0.2 to 0.7 eV under the highest, and with nitrogen can put it further. Its conduction edge passes over up to as many empty levels that are spread over fewer than ten atoms.", "run_times": ["r²SCAN and HSE06 on the channel's crystal (8 atoms): 8 s on 16 vCPUs (Intel Xeon).", "melt, quench and vibrations of the glass with PET-MAD, 6 runs (115 atoms): 1,892 to 2,780 s each on 4 vCPUs (AMD EPYC).", "r²SCAN relaxation of the glass in the DFT code, 4 runs (115 atoms): 360 to 850 s each on 16 vCPUs (AMD EPYC, Intel Xeon).", "levels of the glass in the DFT code, once with HSE06 and twice with dielectric-dependent PBE0, 4 runs (115 atoms): 270 to 405 s each on 16 vCPUs (AMD EPYC).", "r²SCAN relaxation of the glass in the DFT code, with no result, 2 runs: 661 to 1,967 s each on 16 vCPUs (AMD EPYC).", "melt and quench of the insulator on the channel with PET-MAD, 10 runs (284 atoms): 868 to 2,137 s each on 16 vCPUs (AMD EPYC, Intel Xeon).", "r²SCAN relaxation of the stack in the DFT code, 10 runs (380 atoms): 439 to 1,037 s each on 16 vCPUs (Intel Xeon)."]}